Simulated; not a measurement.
{"formula": "CaNb2O6", "space_group": "C2/m", "property": "Raman spectrum", "method": {"name": "harmonic modes at Γ, from force constants, Born charges and Raman tensors by perturbation theory in r²SCAN, with Placzek's formula for a powder's areas at 532 nm and 300 K, off resonance", "program": "The DFT code, with our own scripts for the modes, their symmetries and their areas", "known_error": "In our tests on 40 insulators, half of 110 measured Raman lines were met within 1.4%, and nine in ten within 7%; the line of largest area was the one that is measured strongest in 8 of 10 crystals (whose spectra we took from memory), and no efficiency was set against a measured one."}, "notes": ["Strongest means of largest area. Widths aren't calculated, and a narrow line may stand taller.", "Only a few kinds of bond are examined in naming a mode's motion, so it may also stretch others.", "The remaining notes are on the crystal's structure and ground state.", "In a wide-gap oxide of Ti, V, Nb, Ta, Mo or W, the gap in r²SCAN is typically 0 to 15% below the measured edge of absorption, by our tests."], "structure": {"cell": {"a": 9.99, "b": 3.816, "c": 7.229, "beta": 115.86}, "sites": [["Ca", "2a", 0, 0, 0], ["Nb", "4i", 0.1799, 0, 0.6305], ["O", "4i", 0.0182, 0, 0.6888], ["O", "4i", 0.2994, 0, 0.432], ["O", "4i", 0.3377, 0, 0.8804]], "relaxed_in": "r²SCAN", "starting_structure": "a calculated one from the Alexandria database"}, "values": {"lines_allowed_by_symmetry": 12, "strongest_line_cm-1": 862, "strongest_line_percent_of_area": 25, "strongest_line_efficiency_1e-9_per_cm_per_sr": 380, "total_efficiency_1e-9_per_cm_per_sr": 1500, "lines": [{"frequency_cm-1": 144, "symmetry": "Bg", "area_percent_of_strongest": 49, "kinetic_energy_and_motion": "Nb 92%"}, {"frequency_cm-1": 160, "symmetry": "Ag", "area_percent_of_strongest": 11, "kinetic_energy_and_motion": "Nb 64%, O 36%"}, {"frequency_cm-1": 205, "symmetry": "Bg", "area_percent_of_strongest": 29, "kinetic_energy_and_motion": "O 96%"}, {"frequency_cm-1": 215, "symmetry": "Ag", "area_percent_of_strongest": 20, "kinetic_energy_and_motion": "Nb 52%, O 48%"}, {"frequency_cm-1": 263, "symmetry": "Ag", "area_percent_of_strongest": 9, "kinetic_energy_and_motion": "O 80%, Nb 20%"}, {"frequency_cm-1": 303, "symmetry": "Bg", "area_percent_of_strongest": 34, "kinetic_energy_and_motion": "O 98%"}, {"frequency_cm-1": 313, "symmetry": "Ag", "area_percent_of_strongest": 23, "kinetic_energy_and_motion": "O 69%, Nb 31%"}, {"frequency_cm-1": 458, "symmetry": "Ag", "area_percent_of_strongest": 30, "kinetic_energy_and_motion": "O 98%"}, {"frequency_cm-1": 487, "symmetry": "Ag", "area_percent_of_strongest": 16, "kinetic_energy_and_motion": "O 95%"}, {"frequency_cm-1": 663, "symmetry": "Bg", "area_percent_of_strongest": 53, "kinetic_energy_and_motion": "O 98%; stretches Nb–O"}, {"frequency_cm-1": 743, "symmetry": "Ag", "area_percent_of_strongest": 23, "kinetic_energy_and_motion": "O 85%, Nb 15%; stretches Nb–O"}, {"frequency_cm-1": 862, "symmetry": "Ag", "area_percent_of_strongest": 100, "kinetic_energy_and_motion": "O 90%; stretches Nb–O"}], "optical_modes_by_where_symmetry_allows_them": {"Raman": "8Ag + 4Bg", "infrared": "4Au + 8Bu"}, "mean_electronic_permittivity": 3.96}, "ground_state": {"method": "r²SCAN", "program": "dft", "energy_above_hull_meV_per_atom": 16, "magnetic_order": "none"}, "notes_on_the_results": {"notes": ["In the vibration at 862 cm⁻¹, with the largest move of an atom taken as 0.1 Å, the first-order changes of length include 0.00 to +0.11 Å for Nb–O (1.81 to 1.99 Å long, and changing most at 1.81) and −0.05 to −0.04 Å for Ca–O (2.33 to 2.41 Å long, and changing most at 2.41).", "For the three strongest lines, the sites with at least 15% of the kinetic energy are: O3 (79%) in the Ag line at 862 cm⁻¹; O2 (97%) in the Bg line at 663 cm⁻¹; Nb (92%) in the Bg line at 144 cm⁻¹. An element's sites are numbered in the structure's order.", "A separate calculation of its harmonic spectrum, by frozen waves, found no imaginary mode at its own wavevectors.", "The remaining notes are on the crystal's structure and ground state.", "The crystal lies 16 meV per atom above another structure of this formula, a measured one (COD 9000191) in space group Pbcn."]}, "run_times": {"this_property": ["r²SCAN DFPT Γ-point phonons, permittivity and Born charges with their ground state (9 atoms, 72 k-points, further k-points of its own for the field's response): 18 s on 16 vCPUs (AMD EPYC).", "r²SCAN DFPT Raman tensors and χ⁽²⁾ with their ground state (9 atoms, 48 k-points, 108-point k-mesh for the density and further k-points of its own for the field's response): 69 s on 16 vCPUs (Intel Xeon).", "Together these used 23 vCPU-minutes."]}}